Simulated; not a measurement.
{"formula": "Ba3Sc2Cr2As2O5", "space_group": "I4/mmm", "property": "magnetic ground state among collinear orders", "method": {"name": "r²SCAN", "program": "dft", "known_error": "On oxides and halides that come out as metals without a U in our tests, it told rightly whether a magnet has a net moment or is an antiferromagnet in 25 of 44, and gave moments to 32 of 38 that have no magnetic order."}, "notes": ["The moments are spins alone, and a site's is that within a sphere whose radius is about 0.4 of its atom's shortest bond.", "Without a U, r²SCAN can turn an insulating oxide or halide with moments into a metal.", "r²SCAN can give a metal moments that are too large, or that the real one lacks, and can choose the wrong order."], "caution": "Some of these results are doubtful; see the notes after them.", "structure": {"cell": {"a": 4.157, "c": 29.083}, "sites": [["Ba", "2a", 0, 0, 0], ["Ba", "4e", 0, 0, 0.1365], ["Sc", "4e", 0, 0, 0.4319], ["Cr", "4d", 0, 0.5, 0.25], ["As", "4e", 0, 0, 0.3014], ["O", "2b", 0, 0, 0.5], ["O", "8g", 0, 0.5, 0.0777]], "relaxed_in": "r²SCAN", "starting_structure": "a calculated one from the Open Quantum Materials Database"}, "values": {"magnetic_order": "antiferromagnetic", "kind_of_order_is_decided_in_this_method": true, "net_moment_μB_per_formula_unit": 0.0, "site_moments_μB": {"Cr": [3.19, -3.19]}, "list_of_orders": [{"order": "the ground state's order (spins opposed in all of the Cr–Cr pairs at 2.97 Å and all at 14.41 Å)", "energy_meV_per_magnetic_atom": -63}, {"order": "spins opposed in all of the Cr–Cr pairs at 2.97 Å and none at 14.41 Å", "energy_meV_per_magnetic_atom": -63}, {"order": "spins opposed in half of the Cr–Cr pairs at 2.97 Å and half at 14.41 Å", "energy_meV_per_magnetic_atom": -34}, {"order": "parallel spins", "energy_meV_per_magnetic_atom": 0}]}, "ground_state": {"method": "r²SCAN", "program": "dft", "energy_above_hull_meV_per_atom": 0}, "notes_on_the_results": {"notes": ["By their coarse meshes of k-points, the list's energies can be several meV off.", "Spins are opposed in all of the Cr–Cr pairs at 2.94 Å and in none at 4.16 Å. The spins form alternating (101) layers, 2.1 Å apart.", "This is the lowest state found from seven collinear starts. The list's distances and energies, per Cr, are from rougher runs with fewer k-points, on the structure relaxed from parallel spins. With the two compared states relaxed and with the full k-points, this state lies 81 meV per Cr below parallel spins. The list leaves out further states, from 0.0 up."]}}